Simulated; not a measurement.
{"formula": "Mn5Si3O12", "space_group": "I4_1/a", "property": "the thermal expansion, the Grüneisen parameter, and the volume and bulk modulus when warm", "method": {"name": "quasi-harmonic phonons, starting from the crystal as relaxed in r²SCAN+U (U = 1.7 eV on Mn)", "program": "The DFT code; the learned potential PET-OMat", "settings": {"functional": "PBEsol", "axes": false}, "run_in": "PBEsol", "by_quantity": ["bulk modulus: PBEsol, Reuss's bound at 300 K, on the crystal relaxed again in that", "Grüneisen parameter: PBEsol, quasi-harmonic to first order, at 300 K, on the crystal relaxed again in that", "heat capacity: PBEsol, quasi-harmonic to first order, at constant pressure, with the electrons' part, if any, at 300 K, on the crystal relaxed again in that", "linear thermal expansion: PBEsol, quasi-harmonic to first order, at 300 K, on the crystal relaxed again in that; a mean over directions", "mean linear thermal expansion: PBEsol, quasi-harmonic to first order, on the crystal relaxed again in that; a mean over directions"], "in_general": "Phonons at a few wavevectors are calculated with the crystal pulled and pushed, after relaxing it in the chosen functional. Grüneisen's relation gives the expansion, at the volume of 0 K. Further anharmonicity and magnetic disorder are left out. For 50 simple crystals at 300 K, PBEsol and r²SCAN were typically 5–10% off measurement, and one time in ten a quarter off (Adachi, 2009; Corruccini and Gniewek, 1961; others). The DFT code gives the forces and stresses. Our own scripts take the compliance and the phonons by finite differences, and sum over the modes. Learned potentials, on structures that they relaxed, usually guide the choice of wavevectors and swelling.", "caveats": ["Learned potentials only chose its wavevectors and screened its stability.", "Here the full approximation takes each frequency as a straight line in the strain. In our test on seven cubic crystals, a fifth to a third of its rise over the first-order value came from that simplification.", "This first-order formula was chosen here over the full quasi-harmonic one because it matched measured expansions better, and this crystal may have been among those compared."]}, "structure": {"origin_choice": 2, "cell": {"a": 11.811, "c": 11.895}, "sites": [["Mn", "8c", 0, 0, 0], ["Mn", "8d", 0, 0, 0.5], ["Mn", "8e", 0, 0.25, 0.3722], ["Mn", "16f", 0.126, 0.0019, 0.7512], ["Si", "4a", 0, 0.25, 0.125], ["Si", "4b", 0, 0.25, 0.625], ["Si", "16f", 0.1244, 0.4956, 0.7598], ["O", "16f", 0.035, 0.0495, 0.33], ["O", "16f", 0.0362, 0.4421, 0.8535], ["O", "16f", 0.0466, 0.153, 0.0385], ["O", "16f", 0.0532, 0.3426, 0.5354], ["O", "16f", 0.1485, 0.0409, 0.5444], ["O", "16f", 0.1677, 0.4676, 0.0624]], "relaxed_in": "r²SCAN+U (U = 1.7 eV on Mn)", "starting_structure": "a measured one from the Crystallography Open Database"}, "values": {"mean_linear_thermal_expansion_at_300_K_by_PBEsol_in_10⁻⁶/K": 11.2, "mean_linear_thermal_expansion_from_300_to_1000_K_by_PBEsol_in_10⁻⁶/K": 12.5, "mean_Grüneisen_parameter_at_300_K_by_PBEsol": 1.63, "thermal_pressure_coefficient_at_300_K_by_PBEsol_in_MPa/K": 4.76, "Reuss_bulk_modulus_at_300_K_by_PBEsol_in_GPa": "137.0 (and 147.1 at 0 K without vibrations)", "heat_capacity_at_constant_pressure_at_300_K_by_PBEsol_in_J/(K·mol_of_atoms)": 18.4, "volume_at_300_K_with_vibrations_by_PBEsol_in_Å³_per_atom": "10.38 (and 10.23 without them)", "mean_linear_thermal_expansion_at_300_K_in_the_full_quasi-harmonic_approximation_by_PBEsol_in_10⁻⁶/K": 12.3, "share_of_the_positive_part_of_the_expansion_at_300_K_that_modes_with_a_negative_Grüneisen_parameter_cancel_by_PBEsol_in_%": 0}, "notes_on_the_results": {"notes": ["Thermal expansion, quasi-harmonic to first order, in the DFT code with PBEsol, after relaxing the crystal again in that method, to 10.23 Å³ per atom. Its largest moment there is 4.26 μB, where r²SCAN+U gave 4.40. The phonons are frozen waves at one special wavevector, in a supercell of 160 atoms, with the crystal pulled and pushed by up to 0.8%. The wavevectors were chosen by the learned potential PET-OMat, which gives 10.5 × 10⁻⁶/K for the mean coefficient, on a structure that the potential relaxed and DFT didn't. In our tests on smaller cells such a set typically missed a denser one's mean coefficient by 1%, and one time in ten by 4%.", "At 300 K the mean linear coefficient is 11.2 × 10⁻⁶/K. The mean coefficient is 7.0 at 100 K, 9.9 at 200 K, 11.9 at 400 K, 12.3 at 500 K, 12.7 at 700 K, 13.0 at 1000 K and 13.1 at 1300 K, and averages 12.5 from 300 to 1000 K. The modes and the stiffness are kept as at 0 K, so a real crystal's coefficient usually rises further when hot.", "At 300 K the coefficient is the mean Grüneisen parameter, 1.63, times the heat capacity, 2.92 J/(K cm³), over three times the bulk modulus, 141.9 GPa by Reuss's bound, all at the volume that zero-point motion gives at 0 K. The first two multiply to the thermal pressure coefficient, by which the pressure rises at fixed volume: 4.76 MPa/K. The full quasi-harmonic approximation, which lets the crystal soften as it swells, gives 12.3 × 10⁻⁶/K, and in insulators tends to overshoot. Here the full approximation takes each frequency as a straight line in the strain. In our test on seven cubic crystals, a fifth to a third of its rise over the first-order value came from that simplification.", "The lowest third of the modes, at 152 cm⁻¹ on average and with 55% of their kinetic energy on Mn, have a Grüneisen parameter of 2.65, and add 8.0 × 10⁻⁶/K to the mean coefficient. For the middle third (337 cm⁻¹, 73% on O) those are 0.94 and 2.4, and for the highest (713 cm⁻¹, 70% on O) 0.64 and 0.9. In our test, a finer set of wavevectors typically moved such a parameter by under 0.1, but by up to 0.4, and a frequency by up to 6%. No mode at these wavevectors has a negative Grüneisen parameter.", "Zero-point motion changes the static crystal's volume by +0.74%, and warming to 300 K by a further +0.69%, which makes 10.38 Å³ per atom. That takes the bulk modulus from the static crystal's 147.1 GPa to 137.0. The heat capacity at 300 K is 18.1 J/(K·mol of atoms) at constant volume, and 18.4 at constant pressure.", "The calculated modes' frequencies follow, in cm⁻¹ at the volume of 0 K, with each one's Grüneisen parameter under an even pressure in brackets. At q = (1/2, 1/2, 0): 2 × 54 (9.55), 2 × 58 (3.13), 2 × 67 (7.12), 2 × 76 (8.44), 2 × 84 (6.02), 2 × 86 (4.76), 2 × 93 (4.78), 2 × 94 (5.21), 2 × 102 (3.00), 2 × 105 (3.50), 2 × 110 (2.16), 2 × 112 (2.93), 2 × 123 (2.86), 2 × 124 (1.63), 2 × 128 (1.49), 2 × 135 (2.57), 2 × 141 (2.02), 2 × 147 (1.61), 2 × 150 (1.54), 2 × 153 (1.61), 2 × 161 (2.30), 2 × 163 (1.76), 2 × 165 (1.61), 2 × 172 (1.80), 2 × 174 (1.25), 2 × 181 (1.89), 2 × 183 (1.24), 2 × 186 (1.24), 2 × 192 (1.12), 2 × 195 (1.09), 2 × 204 (0.51), 2 × 207 (1.60), 2 × 210 (1.32), 2 × 215 (1.24), 2 × 216 (1.22), 2 × 219 (1.38), 2 × 220 (1.41), 2 × 223 (1.84), 2 × 227 (1.11), 2 × 232 (1.54), 2 × 235 (0.90), 2 × 237 (0.91), 2 × 244 (1.18), 2 × 251 (1.09), 2 × 254 (1.25), 2 × 259 (1.48), 2 × 264 (0.95), 2 × 268 (1.17), 2 × 276 (1.59), 2 × 278 (1.09), 2 × 287 (1.39), 2 × 289 (0.87), 2 × 292 (0.77), 2 × 296 (1.26), 2 × 302 (1.35), 2 × 307 (1.18), 2 × 311 (1.17), 2 × 317 (0.68), 2 × 321 (0.76), 2 × 321 (0.73), 2 × 330 (0.86), 2 × 336 (0.89), 2 × 341 (0.96), 2 × 354 (1.03), 2 × 356 (0.69), 2 × 357 (0.85), 2 × 371 (1.01), 2 × 377 (0.70), 2 × 379 (0.60), 2 × 390 (0.83), 2 × 394 (0.80), 2 × 404 (0.80), 2 × 410 (0.66), 2 × 423 (0.60), 2 × 425 (0.70), 2 × 429 (0.70), 2 × 434 (0.72), 2 × 443 (0.56), 2 × 448 (0.67), 2 × 452 (0.56), 2 × 457 (0.66), 2 × 467 (0.53), 2 × 472 (0.38), 2 × 484 (0.58), 2 × 493 (0.55), 2 × 504 (0.72), 2 × 512 (0.71), 2 × 516 (0.57), 2 × 527 (0.68), 2 × 532 (0.55), 2 × 546 (0.58), 2 × 553 (0.44), 2 × 566 (0.62), 2 × 576 (0.53), 2 × 577 (0.53), 2 × 594 (0.54), 2 × 762 (0.91), 2 × 764 (0.86), 2 × 786 (0.75), 2 × 793 (0.79), 2 × 796 (0.81), 2 × 801 (0.79), 2 × 808 (0.77), 2 × 810 (0.79), 2 × 813 (0.71), 2 × 815 (0.78), 2 × 822 (0.76), 2 × 823 (0.75), 2 × 826 (0.70), 2 × 833 (0.75), 2 × 845 (0.68), 2 × 848 (0.73), 2 × 861 (0.65), 2 × 869 (0.77), 2 × 873 (0.66), 2 × 891 (0.66), 2 × 898 (0.68), 2 × 925 (0.63), 2 × 932 (0.56), 2 × 950 (0.64). Here q is in the reciprocal axes of the conventional cell.", "In DFT the crystal is stable at the wavevectors that were calculated, near the volume that zero-point motion gives it, and hasn't been tested elsewhere. It is stable throughout the zone in the learned potential PET-OMat, on a structure that the potential relaxed and DFT didn't. Left out are defects, melting and other changes of phase, and any anharmonicity beyond the modes' shift with strain. The spins keep their order at 0 K, so what its loss does to the volume, which makes Invar and other magnets shrink, is left out too."], "on_the_method": {"caveats": ["The wavevectors were chosen by the learned potential PET-OMat, which gives 10.5 × 10⁻⁶/K for the mean coefficient, on a structure that the potential relaxed and DFT didn't. In our tests on smaller cells such a set typically missed a denser one's mean coefficient by 1%, and one time in ten by 4%.", "For the middle third (337 cm⁻¹, 73% on O) those are 0.94 and 2.4, and for the highest (713 cm⁻¹, 70% on O) 0.64 and 0.9. In our test, a finer set of wavevectors typically moved such a parameter by under 0.1, but by up to 0.4, and a frequency by up to 6%."]}}, "run_times": {"this_calculation": ["PBEsol single point, 60 runs (80 atoms, spin-polarised): from 29 s (16 k-points) to 3.6 min (4×4×4 k-mesh) on 16 vCPUs, summing to 1.8 h.", "PBEsol single point, 122 runs (160 atoms, 32 k-points, spin-polarised): 17 to 64 min each on 32 vCPUs, summing to 60 h.", "PBEsol relaxation (80 atoms, 3×3×3 k-mesh, spin-polarised, 9 steps): 5.1 min on 16 vCPUs (AMD EPYC).", "The learned potential PET-OMat, relaxation, and quasi-harmonic phonons in supercells (80-atom unit cell): 3.4 min on 16 vCPUs (AMD EPYC).", "Together these used 1963 vCPU-hours."]}}